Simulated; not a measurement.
{"formula": "VO(TeO3)", "space_group": "P2_1/c", "property": "relaxed structure and formation energy", "method": {"name": "r²SCAN+U (U = 1 eV on V)", "program": "dft", "known_error": "On oxides and halides with a U in our tests, it missed measured formation enthalpies by 0.03 eV per atom and volumes by 1% on average. Its competing phases and elements may have used any of our builds. Put on one zero, their energies agreed within 0.13 meV per atom in nine of ten, but about one magnetic run in fifty ended in another state."}, "notes": ["A learned potential took the relaxation's first steps, and DFT finished it. No distortion of lower symmetry was looked for, except any that an order of spins or orbitals brings, so the crystal may be unstable against one.", "The values with spin–orbit coupling rest on a further run, with no atom moved and the spins started along c. All the others leave it out.", "The hull is built from a list of measured and predicted phases of these elements, in the same method. Most of those were relaxed by a learned potential and then loosely by DFT, which in a few left the potential's cell as it was.", "The energies of the metals with a U, and of O₂, F₂ and Cl₂, each have a shift that is fitted to measured formation enthalpies.", "A label such as O1 counts that element's sites, in the structure's order.", "The formation energy is relative to V's fitted energy, trigonal Te and O₂'s fitted energy.", "The relaxed crystal is itself among the listed phases, one from the Materials Project.", "In our tests on six oxides and oxyhalides of Ti or V with one d electron, the gap in r²SCAN with a U was 0.1 to 0.7 eV too narrow in three, but about 0.8 too wide in the three whose measured gaps are only 0.1 to 0.2 eV.", "r²SCAN+U can choose the wrong magnetic order, or give one to a crystal that really has none.", "A U can give moments to a compound with one d electron that really has none, as it does the metal SrVO₃, and VO₂, whose ions really pair."], "caution": "Some of these results are doubtful; see the notes after them.", "structure": {"cell": {"a": 5.114, "b": 4.944, "c": 12.675, "beta": 106}, "sites": [["V", "4e", 0.1182, 0.2237, 0.067], ["Te", "4e", 0.3223, 0.195, 0.3341], ["O", "4e", 0.0723, 0.0769, 0.2019], ["O", "4e", 0.126, 0.0491, 0.4304], ["O", "4e", 0.2391, 0.548, 0.5142], ["O", "4e", 0.4456, 0.1121, 0.6597]], "relaxed_in": "r²SCAN+U (U = 1 eV on V)", "before_relaxation": {"source": "a calculated one from the Materials Project", "space_group": "P2_1/c", "cell": {"a": 5.082, "b": 4.926, "c": 12.669, "beta": 106}, "sites": [["V", "4e", 0.116, 0.2254, 0.0673], ["Te", "4e", 0.3229, 0.2008, 0.3339], ["O", "4e", 0.0706, 0.0773, 0.2023], ["O", "4e", 0.1283, 0.0506, 0.4305], ["O", "4e", 0.2408, 0.5512, 0.5147], ["O", "4e", 0.4441, 0.1089, 0.6605]]}}, "values": {"formation_energy_eV_per_atom": -1.838, "energy_above_hull_meV_per_atom": 0, "band_gap_eV": 1.33, "gap_is_direct": false, "least_direct_gap_eV": 1.38, "density_g_per_cm3": 5.23, "volume_Å3_per_atom": 12.84, "magnetic_order": "ferromagnetic", "kind_of_order_is_decided_in_this_method": true, "net_moment_μB_per_formula_unit": 1.0, "formation_energy_with_spin_orbit_eV_per_atom": -1.829, "band_gap_with_spin_orbit_eV": 1.32, "dimensions_of_bonding": 3, "is_polar": false, "nearest_neighbours_Å": {"V–O": 1.69, "Te–O": 1.9}, "neighbours": {"V": "6 O (1 at 1.69 and 5 at 1.93 to 2.07 Å) [VO₆ octahedron, uneven bonds, angles 75 to 103°]", "Te": "3 O (1 at 1.90 and 2 at 1.92 Å) [TeO₃ trigonal pyramid]", "O1": "1 Te at 1.90 Å and 1 V at 1.93 Å (Te–O–V 117°)", "O2": "1 Te at 1.92 Å and 2 V at 2.04 and 2.07 Å", "O3": "2 V at 1.69 and 2.03 Å (99° apart)", "O4": "1 Te at 1.92 Å and 1 V at 1.94 Å (Te–O–V 141°)"}, "shortest_distances_of_other_pairs_Å": {"V–V": 2.85}, "lowest_mixture_of_other_formulas": [{"formula": "V2TeO6", "space_group": "P4_2/mnm", "share_of_atoms": 0.75, "formation_energy_eV_per_atom": -2.03, "structure_is_by_analogy": true}, {"formula": "TeO2", "space_group": "P4_32_12", "share_of_atoms": 0.25, "formation_energy_eV_per_atom": -1.155, "structure_is_from": "the Materials Project"}], "energy_above_that_mixture_meV_per_atom": -27}, "measured": ["Measured: volume 12.78 Å³/atom (diffraction).", "Measured: volume 13.41 Å³/atom (diffraction)."], "notes_on_the_results": {"notes": ["Through its 6 O, V shares edges with 2 V, and corners with 4 Te. Through its 3 O, Te shares corners with 4 V.", "Another structure of this formula, a measured one (COD 1530411) in space group P2_1/c too but with its atoms arranged differently, lies 10 meV per atom above the crystal.", "The gap depends on the magnetic order: on the k-points of the final runs in r²SCAN+U, an order with opposed spins at +1.2 meV per V has a gap about 0.4 eV wider than the given order's.", "Occupations of the d shells' natural orbitals, out of 1 for each spin, with U = 1 eV on V: V, majority 0.97, 0.37, 0.30, 0.26, 0.23 and minority 0.32, 0.25, 0.20, 0.18, 0.09.", "The electrons with a U may settle in several states, and this is the lowest that a search found in this cell.", "The band gap is indirect, from Γ to a point near k = (0.5, 0.33, 0). Both edges of the gap belong to the majority spin. The least direct gap within one spin lies at Γ. Here k is in the reciprocal axes of the conventional cell."]}, "run_times": {"relaxation_and_ground_state": ["The learned potential PET-OMat, first guess at the structure, which DFT may not use (24 atoms): 9 s on 4 vCPUs (Intel Xeon).", "r²SCAN+U single point, 8 runs (24 atoms): from 8 s (32 k-points, light settings) to 29 s (32 k-points, spin-polarised, light settings) on 4 vCPUs (AMD EPYC), summing to 2.3 min.", "r²SCAN+U single point, 16 runs (spin-polarised): from 9 s (24 atoms, 32 k-points, light settings) to 45 s (48 atoms, 72 k-points) on 16 vCPUs (AMD EPYC), summing to 4.5 min.", "r²SCAN+U search for the lowest filling of the orbitals, 2 runs (24 atoms, 8 k-points, spin-polarised, light settings): 11 to 27 s each on 4 vCPUs (AMD EPYC).", "r²SCAN+U relaxation (24 atoms, 32 k-points, spin-polarised, 8 steps): 20 s on 16 vCPUs (AMD EPYC).", "r²SCAN+U single point with band energies, 3 runs (24 atoms, spin-polarised): from 13 s (24 k-points, bands at 19 k-points) to 40 s (144 k-points, bands at 89 k-points) on 16 vCPUs (AMD EPYC), summing to 78 s.", "r²SCAN+U+SOC single point with band energies (24 atoms, 24 k-points, bands at 19 k-points): 99 s on 16 vCPUs (AMD EPYC).", "Together these used 2.3 vCPU-hours."]}}